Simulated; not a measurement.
{"formula": "AgAu6Ga", "space_group": "Amm2", "property": "electric field gradients and quadrupole couplings", "method": {"name": "r²SCAN", "program": "dft", "known_error": "These runs use's own PAW data, which differ from the ground state's."}, "notes": ["The gradients are for atoms at rest. Vzz is the tensor's principal value of largest size. A coupling is the size of eQVzz/h, for the isotope's tabulated quadrupole moment Q (Stone, IAEA, INDC(NDS)-0833, 2021). A site's number counts its element's sites in the structure's order.", "Spin–orbit coupling is left out, which can move the gradients at and beside Au. In our tests it moved some heavy elements' by next to nothing, and Bi's in Bi₂Se₃ by over half."], "caution": "Some of these results are doubtful; see the notes after them.", "values": {"sites": {"Ag": {"Vzz_1e21_V_per_m2": 3.59, "asymmetry": 0.12}, "Au1": {"Vzz_1e21_V_per_m2": 1.69, "asymmetry": 0.42, "Vzz_axis": "along a", "isotope": "197Au", "quadrupole_coupling_size_MHz": 22.4, "highest_NQR_line_MHz": 11.5}, "Au2": {"Vzz_1e21_V_per_m2": 4.15, "asymmetry": 0.16, "Vzz_axis": "along a", "isotope": "197Au", "quadrupole_coupling_size_MHz": 54.9, "highest_NQR_line_MHz": 27.6}, "Au3": {"Vzz_1e21_V_per_m2": 8.8, "asymmetry": 0.13, "Vzz_axis": "towards a neighbouring Ga", "isotope": "197Au", "quadrupole_coupling_size_MHz": 116, "highest_NQR_line_MHz": 58.4}, "Au4": {"Vzz_1e21_V_per_m2": 6.53, "asymmetry": 0.47, "Vzz_axis": "along a", "isotope": "197Au", "quadrupole_coupling_size_MHz": 86.4, "highest_NQR_line_MHz": 44.8}, "Ga": {"Vzz_1e21_V_per_m2": 0.27, "asymmetry": 0.14, "isotope": "69Ga", "quadrupole_coupling_size_MHz": 1.11, "highest_NQR_line_MHz": 0.557}}}, "structure": {"cell": {"a": 4.745, "b": 5.869, "c": 9.94}, "sites": [["Ag", "2a", 0, 0, 0], ["Au", "2b", 0.5, 0, 0.1689], ["Au", "2b", 0.5, 0, 0.6689], ["Au", "4d", 0, 0.2501, 0.2501], ["Au", "4e", 0.5, 0.2474, 0.4212], ["Ga", "2a", 0, 0, 0.4985]], "relaxed_in": "r²SCAN", "starting_structure": "a calculated one from the Alexandria database"}, "ground_state": {"method": "r²SCAN", "program": "dft", "energy_above_hull_meV_per_atom": 49, "magnetic_order": "none"}, "notes_on_the_results": {"notes": ["At Au1, a coarser mesh of k-points changes the gradient by 7%.", "By Löwdin's projections in the DFT code, Au2's d orbitals hold 9.74 electrons, and dxy + dx²−y² − (dxz + dyz)/2 − dz² is +0.02, with z along the axis of Vzz; Au3's d orbitals hold 9.75 electrons, and dxy + dx²−y² − (dxz + dyz)/2 − dz² is +0.04, with z along the axis of Vzz; Au4's d orbitals hold 9.74 electrons, and dxy + dx²−y² − (dxz + dyz)/2 − dz² is +0.02, with z along the axis of Vzz. These counts move charge from anions to cations, so they compare only between sites with like neighbours, and to about 0.03 electron. A positive imbalance makes Vzz more positive, but uneven p orbitals, which aren't counted, often outweigh it.", "The gradient at Au1, Au2, Au3 and Au4 is less sure than the known error says. Those of linear gold(I) were 11 to 38% too small, and those of square-planar gold(III) up to 1.9 mm/s off, most of all where the measured one is near zero.", "At Ag and Ga, a coarser mesh of k-points may change the gradient by up to a quarter, or by 0.04 × 10²¹ V/m² where it is small."]}, "run_times": {"this_property": ["r²SCAN single point with electric field gradients (8 atoms, 2,880 k-points): 4.2 min on 4 vCPUs (Intel Xeon).", "r²SCAN single point with electric field gradients on a coarser k-mesh as a check (8 atoms, 1,344 k-points): 39 s on 4 vCPUs (AMD EPYC).", "r²SCAN single point (8 atoms, 600 k-points): 55 s on 4 vCPUs (AMD EPYC).", "Together these used 23 vCPU-minutes."]}}